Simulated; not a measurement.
{"formula": "Mn4OF6", "space_group": "P4_2/nmc", "property": "phonon spectrum", "method": {"name": "harmonic phonons by finite displacements in r²SCAN+U", "program": "The DFT code for the forces and phonopy 4.13 for the interpolation, with our own scripts for the force constants and sums", "known_error": "In our tests of r²SCAN on magnetic insulators, mostly with a U, the highest optical frequency at Γ, without any longitudinal shift, was typically 1% from the measured one and at worst 35% (17 crystals), and the entropy, which lacks the spins' part, up to 22% too low (4)."}, "notes": ["The force constants are from frozen waves at 6 distinct wavevectors, on a superlattice that is at least 10 Å across.", "Its magnetic state has less symmetry than its space group, as has any distortion that comes with it, which can split modes, and where it makes two kinds of one named point, the softer is listed.", "The LO–TO splitting is from Born charges and ε∞ found by perturbation theory with PBEsol+U, on the crystal as relaxed in PBEsol+U, with a U of 3.9 eV on Mn, so the longitudinal modes and the highest frequency are less sure than the rest.", "The optical frequencies at Γ are without the shift of the longitudinal modes.", "The sums over the modes are given whether or not the crystal survives to each temperature, and leave out anharmonicity, thermal expansion and the spins' part.", "An instability between the calculated wavevectors could be missed, as could a weak one to a uniform strain.", "The Debye temperature is that of a Debye spectrum with the same mean frequency, and can lie far from the usual one, which rests on the sound waves.", "The dispersion's lines are in the reciprocal axes of the conventional cell, and run from Γ up to the wave that doubles the primitive cell. A point with * is interpolated, which is least sure for the lowest branches, and can make a real mode imaginary. At ζ = 0 the longitudinal modes have their shift for that direction. The moments make some equivalent directions unlike. Each line is only one of those, and its indices don't say which.", "The remaining notes are on the crystal's structure and ground state.", "In our tests on five chlorides and bromides, the gap in r²SCAN with a U was up to 1.5 eV too narrow. We have tested no fluoride, whose gap may be several eV too narrow.", "r²SCAN+U can choose the wrong magnetic order, or give one to a crystal that really has none."], "caution": "The crystal's structure or ground state is in some doubt; see the notes after the results.", "values": {"has_imaginary_modes": false, "highest_frequency_cm-1": 554, "optical_frequencies_at_gamma_cm-1": [89, 105, 106, 107, 107, 112, 125, 125, 126, 128, 129, 135, 137, 144, 155, 159, 165, 167, 172, 174, 178, 179, 180, 190, 194, 200, 206, 208, 215, 216, 219, 221, 222, 233, 233, 239, 261, 269, 275, 275, 277, 279, 280, 303, 327, 328, 335, 336, 347, 350, 354, 405, 426, 429, 429, 429, 432, 433, 434, 487, 500, 502, 513], "highest_longitudinal_frequency_at_gamma_cm-1": 554, "frequencies_at_zone_boundary_cm-1": {"M": [59, 61, 74, 75, 89, 91, 93, 93, 118, 119, 126, 127, 133, 139, 149, 150, 151, 151, 170, 170, 170, 172, 188, 189, 190, 190, 191, 192, 193, 200, 208, 208, 230, 232, 232, 233, 235, 238, 247, 252, 254, 259, 263, 267, 280, 284, 303, 304, 342, 351, 355, 355, 359, 361, 403, 403, 409, 409, 451, 451, 452, 453, 484, 496, 543, 551], "X": [67, 67, 69, 69, 100, 100, 110, 110, 119, 119, 128, 128, 130, 130, 137, 137, 159, 159, 164, 164, 169, 169, 176, 176, 180, 180, 192, 192, 196, 196, 218, 218, 219, 219, 236, 236, 239, 239, 253, 253, 255, 255, 286, 286, 288, 288, 293, 293, 349, 349, 352, 352, 365, 365, 403, 403, 425, 425, 430, 430, 450, 450, 500, 500, 537, 537], "A": [74, 74, 101, 101, 108, 108, 112, 112, 124, 124, 142, 142, 150, 150, 151, 151, 152, 152, 160, 160, 171, 171, 193, 193, 198, 198, 208, 208, 215, 215, 219, 219, 223, 223, 232, 232, 241, 241, 245, 245, 257, 257, 283, 283, 323, 323, 328, 328, 328, 328, 348, 348, 359, 359, 360, 360, 392, 392, 426, 426, 470, 470, 503, 503, 513, 513], "Z": [75, 75, 88, 88, 105, 105, 111, 111, 114, 114, 114, 114, 138, 138, 150, 150, 171, 171, 172, 172, 182, 182, 192, 192, 194, 194, 202, 202, 208, 208, 208, 208, 226, 226, 230, 230, 251, 251, 263, 263, 266, 266, 284, 284, 306, 306, 309, 309, 318, 318, 323, 323, 365, 365, 401, 401, 425, 425, 429, 429, 469, 469, 490, 490, 501, 501], "R": [91, 91, 100, 100, 104, 104, 115, 115, 119, 119, 126, 126, 135, 135, 154, 154, 165, 165, 175, 175, 175, 175, 193, 193, 194, 194, 203, 203, 205, 205, 209, 209, 222, 222, 246, 246, 249, 249, 256, 256, 263, 263, 281, 281, 287, 287, 308, 308, 336, 336, 346, 346, 358, 358, 372, 372, 426, 426, 434, 434, 456, 456, 494, 494, 512, 512]}, "dispersion_cm-1": {"(ζ, 0, 0)": {"ζ = 0": [0, 0, 0, 89, 106, 106, 107, 112, 120, 125, 125, 126, 128, 129, 135, 138, 144, 155, 160, 165, 167, 172, 174, 178, 179, 180, 190, 194, 200, 206, 209, 215, 216, 219, 222, 227, 233, 239, 261, 269, 270, 275, 275, 278, 279, 303, 327, 328, 335, 336, 347, 350, 354, 359, 405, 426, 429, 429, 431, 432, 434, 444, 493, 502, 513, 548], "ζ = 1/4*": [34, 38, 69, 86, 94, 104, 105, 117, 118, 120, 122, 123, 127, 134, 135, 143, 148, 154, 156, 168, 171, 175, 177, 178, 180, 185, 189, 195, 198, 205, 209, 213, 220, 225, 225, 230, 232, 234, 260, 261, 262, 270, 277, 280, 281, 296, 310, 315, 342, 343, 349, 352, 361, 363, 404, 413, 426, 427, 430, 431, 444, 447, 495, 504, 521, 546], "ζ = 1/2": [67, 67, 69, 69, 100, 100, 110, 110, 119, 119, 128, 128, 130, 130, 137, 137, 159, 159, 164, 164, 169, 169, 176, 176, 180, 180, 192, 192, 196, 196, 218, 218, 219, 219, 236, 236, 239, 239, 253, 253, 255, 255, 286, 286, 288, 288, 293, 293, 349, 349, 352, 352, 365, 365, 403, 403, 425, 425, 430, 430, 450, 450, 500, 500, 537, 537]}, "(ζ, ζ, 0)": {"ζ = 0": [0, 0, 0, 89, 105, 106, 107, 112, 120, 125, 125, 126, 128, 129, 135, 139, 144, 155, 161, 165, 167, 172, 174, 178, 179, 180, 190, 194, 200, 206, 210, 215, 216, 219, 222, 233, 233, 239, 261, 269, 270, 275, 275, 279, 280, 303, 327, 328, 335, 336, 347, 350, 354, 355, 405, 426, 429, 429, 432, 433, 434, 442, 500, 502, 513, 542], "ζ = 1/4*": [41, 46, 85, 90, 95, 101, 103, 106, 108, 116, 125, 127, 129, 133, 140, 145, 146, 158, 159, 163, 172, 174, 179, 180, 183, 184, 196, 197, 198, 202, 210, 214, 218, 219, 228, 230, 231, 251, 253, 255, 258, 260, 278, 280, 283, 287, 303, 313, 335, 351, 353, 356, 356, 365, 403, 412, 412, 419, 440, 445, 445, 446, 497, 498, 534, 543], "ζ = 1/2": [59, 61, 74, 75, 89, 91, 93, 93, 118, 119, 126, 127, 133, 139, 149, 150, 151, 151, 170, 170, 170, 172, 188, 189, 190, 190, 191, 192, 193, 200, 208, 208, 230, 232, 232, 233, 235, 238, 247, 252, 254, 259, 263, 267, 280, 284, 303, 304, 342, 351, 355, 355, 359, 361, 403, 403, 409, 409, 451, 451, 452, 453, 484, 496, 543, 551]}, "(0, 0, ζ)": {"ζ = 0": [0, 0, 0, 90, 105, 106, 107, 107, 112, 125, 125, 128, 129, 129, 135, 137, 144, 155, 159, 165, 167, 172, 174, 178, 179, 190, 194, 200, 206, 208, 215, 216, 219, 220, 221, 222, 233, 233, 239, 269, 275, 275, 277, 279, 280, 299, 303, 327, 328, 335, 336, 347, 350, 405, 426, 426, 429, 429, 429, 432, 433, 485, 487, 500, 502, 513], "ζ = 1/4*": [45, 46, 99, 101, 102, 103, 107, 112, 112, 121, 125, 131, 135, 137, 138, 147, 151, 153, 154, 168, 170, 172, 174, 186, 188, 189, 193, 203, 205, 212, 218, 219, 224, 227, 228, 233, 239, 253, 254, 254, 254, 269, 272, 288, 290, 297, 306, 306, 326, 326, 339, 342, 359, 392, 405, 416, 427, 428, 429, 432, 449, 481, 488, 497, 500, 508], "ζ = 1/2": [75, 75, 88, 88, 105, 105, 111, 111, 114, 114, 114, 114, 138, 138, 150, 150, 171, 171, 172, 172, 182, 182, 192, 192, 194, 194, 202, 202, 208, 208, 208, 208, 226, 226, 230, 230, 251, 251, 263, 263, 266, 266, 284, 284, 306, 306, 309, 309, 318, 318, 323, 323, 365, 365, 401, 401, 425, 425, 429, 429, 469, 469, 490, 490, 501, 501]}}, "density_of_states": {"bin_width_cm-1": 40, "percent_of_modes": [0, 2, 11, 14, 14, 14, 11, 7, 8, 3, 7, 3, 5, 2]}, "mean_frequency_cm-1": 250, "mean_frequency_by_element_cm-1": {"Mn": 190, "O": 425, "F": 261}, "debye_temperature_of_the_mean_frequency_K": 479, "widest_gap_cm-1": 0, "zero_point_energy_meV_per_atom": 46.5, "vibrational_free_energy_meV_per_atom": {"50 K": 46, "100 K": 44, "200 K": 32, "298 K": 10, "600 K": -96, "1000 K": -296}, "vibrational_entropy_J_per_K_mol_atoms": {"50 K": 1.5, "100 K": 6.5, "200 K": 17.0, "298 K": 25.2, "600 K": 41.3, "1000 K": 53.8}, "isochoric_heat_capacity_J_per_K_mol_atoms": {"50 K": 3.9, "100 K": 11.1, "200 K": 18.9, "298 K": 21.7, "600 K": 24.1, "1000 K": 24.6}, "isochoric_specific_heat_at_298_K_J_per_g_K": 0.684, "mean_on_site_force_constant_N_per_m": {"Mn": 145, "O": 184, "F": 89}, "rms_displacement_along_one_axis_at_298_K_Å": {"Mn": 0.088, "O": 0.084, "F": 0.109}, "rms_displacement_along_one_axis_at_0_K_Å": {"Mn": 0.045, "O": 0.055, "F": 0.065}, "rms_displacement_by_axis_at_298_K_Å": {"Mn": {"c": 0.086, "perpendicular to c": 0.088}, "O": {"c": 0.089, "perpendicular to c": 0.081}, "F": {"c": 0.104, "perpendicular to c": 0.111}}}, "structure": {"origin_choice": 2, "cell": {"a": 7.169, "c": 5.151}, "sites": [["Mn", "8g", 0.25, 0.0003, 0.0557], ["O", "2a", 0.75, 0.25, 0.75], ["F", "4d", 0.25, 0.25, 0.3325], ["F", "8f", 0.5409, 0.4591, 0.25]], "relaxed_in": "r²SCAN+U (U = 1.7 eV on Mn)", "starting_structure": "a calculated one from the Materials Project"}, "ground_state": {"method": "r²SCAN+U", "program": "dft", "energy_above_hull_meV_per_atom": 4, "magnetic_order": "antiferromagnetic"}, "notes_on_the_results": {"notes": ["The zone's boundary is listed only where a wave doubles the cell. The softest mode there has 57% of its kinetic energy on F and 42% on Mn, and moves the atoms mostly perpendicular to c. F moves furthest.", "The spectrum has no gap wider than 6 cm⁻¹.", "The forces are those of its calculated antiferromagnetic order at 0 K.", "The remaining notes are on the crystal's structure and ground state.", "Learned potentials relaxed some other structures of this formula and put them higher, and DFT didn't calculate them, so one may still be lower.", "In its magnetic order, a distortion shifts atoms by up to 0.02 Å, which is averaged out in the structure that is given."]}, "run_times": {"this_property": ["r²SCAN+U single point (22 atoms, 64 k-points, spin-polarised): 39 s on 4 vCPUs (AMD EPYC).", "r²SCAN+U single point, 82 runs (spin-polarised): from 16 s (22 atoms, 64 k-points) to 71 s (44 atoms, 32 k-points) on 16 vCPUs (AMD EPYC), summing to 61 min.", "PBEsol+U single point (22 atoms, 48 k-points, spin-polarised): 24 s on 4 vCPUs (AMD EPYC).", "PBEsol+U single point (22 atoms, 144 k-points, spin-polarised): 15 s on 16 vCPUs (AMD EPYC).", "PBEsol+U relaxation (22 atoms, 48 k-points, spin-polarised, 5 steps): 17 s on 16 vCPUs (AMD EPYC).", "PBEsol+U single point with band energies, 2 runs (22 atoms, 144 k-points, spin-polarised): 19 s (bands at 18 k-points) and 29 s (bands at 67 k-points) on 16 vCPUs (AMD EPYC).", "PBEsol+U DFPT permittivity and Born charges with their ground state (22 atoms, 54 k-points, further k-points of its own for the field's response, spin-polarised): 49 s on 16 vCPUs (AMD EPYC).", "phonopy, phonon spectrum and thermal properties from given force constants (22 atoms): 11 s on 4 vCPUs (Intel Xeon).", "phonopy, phonon density of states from given force constants (22 atoms): 4 s on 4 vCPUs (Intel Xeon).", "phonopy, phonon dispersion from given force constants (22 atoms): 2 s on 4 vCPUs (Intel Xeon).", "Together these used 17 vCPU-hours."]}}